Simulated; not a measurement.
{"formula": "Ba7Ge6", "space_group": "Pnma", "property": "surface energy and work function", "of": {"face": "(0 1 0)", "terminations": ["half a plane of Ba, with Ba at 0.51 Å and Ge at 1.65 Å beneath it as cut", "half a plane of Ba, with BaGe2 at 2.18 Å beneath it as cut"]}, "method": {"name": "r²SCAN on a slab", "program": "dft", "known_error": "In our r²SCAN tests, work functions were 0.2 eV too low on average and up to 0.7 (37 faces of 16 crystals), and five elements' mean surface energies within 21% of measurement; compounds' are untested."}, "notes": ["The surface stress is rough: in our test on one face of a metal, it went from 0.8 to 1.9 N/m with the mesh and the thickness.", "The cut leaves half of one plane on each side, and a face that ends in a whole plane can have very different values.", "The cut breaks 18.9 Ba–Ge (3.37 to 3.87 Å) and 12.2 Ba–Ba (3.96 to 4.40 Å) bonds per nm², for the two new faces together.", "The slab's two sides differ, so its energy and stress are their means, and any pair of numbers is in the order of the terminations.", "The slab is bare and stoichiometric. A learned potential (PET-OMat) chose its cut and starting positions, from which r²SCAN relaxed it, with its middle held. A reconstruction may have been missed, and no other thickness was tried."], "structure": {"cell": {"a": 8.187, "b": 24.761, "c": 9.043}, "sites": [["Ba", "4c", 0.215, 0.25, 0.0329], ["Ba", "8d", 0.0412, 0.1619, 0.6822], ["Ba", "8d", 0.1142, 0.6411, 0.8134], ["Ba", "8d", 0.1569, 0.5186, 0.1775], ["Ge", "4c", 0.1175, 0.25, 0.388], ["Ge", "4c", 0.3353, 0.25, 0.5828], ["Ge", "8d", 0.0064, 0.55, 0.5339], ["Ge", "8d", 0.216, 0.0951, 0.9759]], "relaxed_in": "r²SCAN", "starting_structure": "a calculated one from the Materials Project", "slab": {"atoms": 104, "thickness_A": 24.8, "surface_cell": {"a": 8.19, "b": 18.09, "gamma": 90.0}}}, "values": {"mean_surface_energy_J_per_m2": 0.68, "work_function_eV": [2.37, 2.26], "mean_tensile_surface_stress_averaged_over_directions_N_per_m": 0.5, "outer_atoms_move_out_from_slab_middle_A": [{"Ba": 0.02}, {"Ba": -0.16}]}, "ground_state": {"method": "r²SCAN", "program": "dft", "energy_above_hull_meV_per_atom": 10, "magnetic_order": "none"}, "notes_on_the_results": {"notes": ["Another cut of this face gives 0.63 J/m², as the mean of its two sides."]}, "run_times": {"this_property": ["The learned potential PET-OMat, first guess at the structure, which DFT may not use (52 atoms): 11 s on 4 vCPUs (Intel Xeon).", "The learned potential PET-OMat, screening and relaxations of candidate slabs, 3 runs (at most 112 atoms): from 67 s (1 face) to 10 min (12 faces) on 16 vCPUs, summing to 13 min.", "r²SCAN relaxation in a fixed cell, 6 runs (cell with vacuum): from 2.9 min (52 atoms, 20 k-points, 7 steps) to 21 min (104 atoms, 10 k-points, 17 steps) on 16 vCPUs (AMD EPYC), summing to 45 min.", "r²SCAN single point, 10 runs: from 82 s (52 atoms, 126 k-points) to 5.9 min (104 atoms, 21 k-points, cell with vacuum) on 16 vCPUs (AMD EPYC), summing to 33 min.", "Together these used 24 vCPU-hours.", "These runs were for 6 cuts of its faces together."]}}